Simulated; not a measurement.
{"molecule": "V(vinyl)Cl3", "what": "The cross section and rate for the ionisation of trichloro(vinyl)vanadium by electrons, with its polarisability, in the gas", "formula": "C2H3Cl3V", "ligands": {"vinyl": "vinyl"}, "about": "Each species is calculated as one molecule in vacuum, in its lowest form found. Molecules are chosen to fill series, and some have never been made.", "series": ["The ions of M(vinyl)Cl3, in the gas", "The ions of VCl3X, in the gas", "The ions of V(vinyl)₄₋ₙClₙ, in the gas"], "method": {"structure": "The lowest form found of the neutral, a doublet, from starts that the learned potential OrbMol-v2 proposed. It was relaxed in ωB97X-D3(BJ), in PySCF.", "cross_section": "The binary-encounter-Bethe (BEB) model of Kim and Rudd (Phys. Rev. A 50, 3954), a formula with no fitted constant, on the binding and kinetic energies of Hartree–Fock orbitals from PySCF 2.15.1. Those are in def2-TZVP. The level with the largest share (38%) of the orbital that ωB97X-D3(BJ)'s ion lacks is moved to ωB97M-V's vertical ionisation energy, as is any that lies above that, and the others keep Hartree–Fock's energies, which are often too deep. The rates depend strongly on those levels, so they're rougher than the peak. It's the total over all the ions that a collision gives, but leaves out excitation followed by autoionisation. Orbitals of like energies are listed together. Atoms beyond Ne have that basis uncontracted, and SBKJC core potentials, after Huo and Kim (Chem. Phys. Lett. 319, 576). Ionisation from those cores is left out.", "on_G₀W₀'s_levels": "The same sum, on ωB97X-D3(BJ)'s orbitals in that basis, with their binding energies from PySCF's G₀W₀ (density-fitted, by analytic continuation), and with no level moved. Each estimates a band of the photoelectron spectrum, without spin–orbit coupling, though beyond about 20 eV a real band often breaks up into satellites. Levels that DFT puts deeper than 40 eV only keep DFT's energies, and are marked so. A level's make-up is Löwdin's, in the free atoms' orbitals. Each spin has levels of its own, which only roughly stand for the ion's multiplets.", "dipole_and_polarisability": "ωB97M-V without its VV10 term, in PySCF, with all electrons in x2c-TZVPPall and diffuse functions. The polarisability is the electronic part alone, from the dipole in small static fields."}, "checks_against_measurements": ["On 1 measured peak cross section of a transition metal's compound, BEB on Hartree–Fock's levels is off by 0.30 Å² (2.0%), but that is too few to judge. BEB on G₀W₀'s levels is off by 9.7%.", "The rates, and the cross sections away from the peak, aren't checked.", "On 23 measured first photoelectron bands of transition metals' compounds (mostly closed shells), G₀W₀ is off by a mean of 0.25 eV (2.6%) and at most 0.7 eV, which passes the limit of 5% that was set beforehand. Their deeper levels aren't checked.", "On 16 measured polarisabilities (of hydrides, halides, three metallocenes and OsO4), ωB97M-V is off by a mean of 0.31 Å³ (3.6%), which passes the limit of 6% that was set beforehand, as do its trends. It had no case like this one, so this counts as unchecked."], "doubts": ["Some of these results are doubtful; see the notes after them."], "vertical_ionisation_energy_eV": {"ωB97M-V": 9.09, "PBE0-D3(BJ)": 8.86, "r²SCAN-D4": 8.34, "B2GP-PLYP-D3(BJ)": 8.16, "CCSD(T)": 8.55}, "Hartree–Fock_orbitals_[binding_eV,kinetic_eV,electrons]": [[11.9, 27.2, 2], [12.1, 40.5, 1, "moved to the ionisation energy"], [12.2, 24.3, 2], [12.6, 24.6, 1], [12.6, 40.3, 1], [13.1, 24.8, 2], [13.3, 23.1, 3], [13.6, 25.0, 2], [13.8, 34.6, 1], [14.1, 34.5, 3], [14.2, 30.5, 2], [14.8, 25.1, 1], [15.9, 64.1, 1], [16.9, 57.2, 1], [17.4, 85.4, 1], [17.5, 35.1, 1], [18.7, 48.7, 1], [19.0, 27.9, 1], [22.1, 36.2, 1], [22.9, 35.6, 1], [29.2, 16.8, 4], [29.4, 30.4, 1], [29.5, 20.0, 1], [29.6, 25.3, 1], [30.1, 37.6, 1], [56.0, 74.3, 1], [57.7, 74.6, 2], [61.0, 75.4, 2], [62.3, 75.3, 1], [90.3, 41.2, 1], [93.9, 41.4, 1], [307.3, 435.9, 4]], "BEB_cross_section_Å²": {"10 eV": 0.0646, "12 eV": 0.218, "15 eV": 1.76, "20 eV": 5.57, "30 eV": 10.8, "50 eV": 15.2, "70 eV": 16.2, "100 eV": 15.8, "200 eV": 12.6, "500 eV": 7.43, "1000 eV": 4.51}, "its_peak": {"eV": 75, "Å²": 16.2}, "BEB_rate_coefficient_for_Maxwellian_electrons_m³_per_s": {"kT = 2 eV": {"value": 2.7e-16, "with_the_methods'_highest_and_lowest_ionisation_energies": [2.7e-16, 3.5e-16]}, "kT = 3 eV": {"value": 2.6e-15, "with_the_methods'_highest_and_lowest_ionisation_energies": [2.6e-15, 2.9e-15]}, "kT = 5 eV": {"value": 1.9e-14, "with_the_methods'_highest_and_lowest_ionisation_energies": [1.9e-14, 2e-14]}, "kT = 10 eV": {"value": 1.1e-13, "with_the_methods'_highest_and_lowest_ionisation_energies": [1.1e-13, 1.1e-13]}}, "on_G₀W₀'s_levels": {"G₀W₀_levels_[binding_eV,kinetic_eV,electrons,make-up]": [[9.5, 91.4, 1, "52% Cl 3p, 44% V 3d"], [10.8, 28.6, 2, "70% C 2p, 28% Cl 3p"], [11.2, 47.4, 2, "40% C 2p, 24% Cl 3p"], [11.5, 25.8, 2, "96% Cl 3p"], [12.1, 27.7, 2, "84% Cl 3p"], [12.5, 24.7, 3, "80% Cl 3p"], [12.5, 28.7, 2, "84% Cl 3p"], [12.8, 28.9, 2, "79% Cl 3p"], [13.1, 46.1, 2, "66% Cl 3p, 28% V 3d"], [13.2, 38.0, 3, "77% Cl 3p"], [13.7, 30.8, 1, "81% Cl 3p"], [13.7, 38.7, 1, "73% Cl 3p"], [15.0, 34.9, 2, "62% C 2p, 25% H 1s"], [16.4, 29.3, 2, "66% C 2p, 24% H 1s"], [19.5, 35.8, 2, "32% C 2s, 31% H 1s"], [24.8, 41.9, 2, "65% C 2s"], [24.9, 16.5, 6, "90% Cl 3s"], [49.7, 73.9, 1, "98% V 3p", "DFT's"], [51.2, 74.3, 3, "98% V 3p", "DFT's"], [51.9, 74.5, 2, "99% V 3p", "DFT's"], [78.8, 40.9, 2, "97% V 3s", "DFT's"], [280.5, 435.4, 4, "99% C 1s", "DFT's"]], "BEB_cross_section_Å²": {"10 eV": 0.017, "12 eV": 0.331, "15 eV": 2.69, "20 eV": 7.13, "30 eV": 13.1, "50 eV": 17.8, "70 eV": 18.8, "100 eV": 18.2, "200 eV": 14.4, "500 eV": 8.4, "1000 eV": 5.09}, "its_peak": {"eV": 72, "Å²": 18.8}, "BEB_rate_coefficient_for_Maxwellian_electrons_m³_per_s": {"kT = 2 eV": 3.6e-16, "kT = 3 eV": 3.4e-15, "kT = 5 eV": 2.4e-14, "kT = 10 eV": 1.3e-13}, "agreement": "Its first level, at 9.50 eV, is 4% above ωB97M-V's vertical ionisation energy. Its peak is 16% above that on Hartree–Fock's levels, and its rate at kT = 3 eV is 35% above theirs."}, "in_ωB97M-V": {"dipole_moment_D": 2.25, "mean_polarisability_Å³": 16.3}, "atoms_in_ωB97X-D3(BJ)_Å": "V 0.000 0.000 0.000; C -1.564 -0.780 -2.264; C -0.804 0.195 -1.770; H -1.760 -1.696 -1.717; H -2.025 -0.695 -3.247; H -0.614 1.110 -2.329; Cl -0.524 -1.891 0.876; Cl -0.873 1.633 1.053; Cl 2.079 0.103 -0.453", "notes_on_the_results": {"doubts": ["ωB97M-V is 0.54 eV from CCSD(T) for the vertical ionisation energy, so the main value is unsure.", "CCSD(T) is unsure, since its triples move it by 0.97 eV for the vertical ionisation energy."]}, "run_times": ["ωB97X-D3(BJ) relaxations of a neutral species, with its vibrations, and its single points in four functionals and with spin–orbit coupling, and its ions at that structure, its Hartree–Fock orbitals and its dipole in small fields, in PySCF (9 atoms): 982 s on 8 vCPUs (AMD EPYC).", "ωB97X-D3(BJ) single points of a neutral and its cation, with the neutral's Hartree–Fock orbitals and G0W0 levels, in PySCF (9 atoms): 235 s on 4 vCPUs (Intel Xeon)."]}